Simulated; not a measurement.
{"formula": "ZnS", "space_group": "F-43m", "property": "relaxed structure and ground state", "method": {"name": "r²SCAN-L", "program": "VASP 6.6.1", "in_general": "The crystal is relaxed with density functional theory in VASP, a plane-wave PAW code, using r²SCAN-L, a meta-GGA functional that takes the density's Laplacian in place of the orbitals' kinetic energy, with spin. DFT starts from a learned potential's guess (PET-MAD or PET-OMat) where that lies near the starting structure, and from the starting structure too where the guess goes far. A few collinear magnetic orders are tried wherever a moment survives, and the relaxation keeps the starting symmetry unless such an order lowers it. All this is at 0 K, for perfectly ordered crystals, without zero-point energy, spin–orbit coupling, a Hubbard U or long-range dispersion forces. VASP gives the energies, forces and stresses, and our own optimiser moves the atoms and the cell, with the stress corrected for the finite cutoff. With moments it converges badly in VASP at these settings. In our tests on 16 small magnets a tenth of its runs failed, and only four crystals had a result after four or more hours on 16 CPUs. Four elements that it doesn't take here converged in it to energies that seem too low by over 0.1 eV per atom, and a compound could do the same.", "caveats": ["In our tests this functional took one or more elements, which it isn't run on, to energies that seem too low by over 0.1 eV per atom. A compound could do the same."]}, "structure": {"cell": {"a": 5.399}, "sites": [["Zn", "4a", 0, 0, 0], ["S", "4c", 0.25, 0.25, 0.25]], "relaxed_in": "r²SCAN-L", "starting_structure": "a measured one from the Crystallography Open Database", "before_relaxation": {"space_group": "F-43m", "cell": {"a": 5.409}, "sites": [["Zn", "4a", 0, 0, 0], ["S", "4c", 0.25, 0.25, 0.25]]}}, "values": {"volume_Å3_per_atom": 19.67, "density_g_per_cm3": 4.11, "formation_energy_eV_per_atom": -0.936, "band_gap_eV": 2.38, "least_direct_gap_eV": 2.38, "magnetic_order": "none"}, "measured": ["Measured at an unlisted temperature: a = 5.409 Å (Skinner, American Mineralogist 46, 1399, 1961; COD 9000107). The relaxed volume is 0.6% smaller."], "notes_on_the_results": {"notes": ["Relaxed ZnS: space group F-43m, 2 atoms in the primitive cell, 19.67 Å³ per atom, 4.11 g/cm³", "Neighbours: Zn has 4 S at 2.34 Å [ZnS₄ tetrahedron]. S has 4 Zn at 2.34 Å. The shortest Zn–Zn distance is 3.82 Å.", "Formation energy: −0.936 eV per atom, from hcp Zn (space group P6_3/mmc) and orthorhombic S₈ (space group Fddd).", "Magnetism: no moments survive from a start with parallel spins.", "Band gap (r²SCAN-L): 2.38 eV, direct, at Γ."]}, "run_times": {"this_calculation": ["VASP, r²SCAN-L single point, 2 runs (2 atoms): 13 s (5×5×5 k-mesh, spin-polarised, light settings) and 24 s (8×8×8 k-mesh) on 4 vCPUs (Intel Xeon).", "The learned potential PET-OMat, finite-difference Hessian to precondition DFT's relaxation (2 atoms): 7 s on 4 vCPUs (Intel Xeon).", "VASP, r²SCAN-L relaxation (2 atoms, 5×5×5 k-mesh, 3 steps): 37 s on 4 vCPUs (Intel Xeon).", "VASP, r²SCAN-L single point with band energies (2 atoms, 6×6×6 k-mesh, bands at 70 k-points): 42 s on 4 vCPUs (Intel Xeon).", "Together these used 8.2 vCPU-minutes."]}}